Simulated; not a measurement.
{"formula": "LiYF4", "space_group": "I4_1/a", "property": "the band gap in LAK, TASK, mTASK or HLE17, semilocal stand-ins for a hybrid", "method": {"name": "a meta-GGA made for gaps, starting from the crystal as relaxed in r²SCAN", "program": "VASP 6.6.1", "settings": {"functional": "TASK"}, "run_in": "TASK", "in_general": "Each meta-GGA is self-consistent on the ground state's structure and magnetic order, without spin–orbit coupling. In our tests against measured gaps, mean errors for s–p semiconductors and wide-gap insulators were: TASK +0.1 and −0.5 eV, mTASK +0.4 and +0.5, LAK −0.2 and −2.4, HLE17 −0.3 and −1.7, and r²SCAN −0.6 and −2.5. All were low for oxides with empty d shells, and TASK averaged −0.7 in oxides and fluorides. VASP gives the levels, and our own scripts find the band edges. Any check in GPAW calls Libxc through a wrapper of our own for LAK and HLE17, and makes some of its PAW files afresh."}, "structure": {"origin_choice": 2, "cell": {"a": 5.158, "c": 10.728}, "sites": [["Li", "4a", 0, 0.25, 0.125], ["Y", "4b", 0, 0.25, 0.625], ["F", "16f", 0.1636, 0.0306, 0.7941]], "relaxed_in": "r²SCAN", "starting_structure": "a measured one from the Crystallography Open Database"}, "values": {"band_gap_in_TASK_in_eV": 10.28, "excess_of_the_least_direct_gap_over_the_band_gap_in_TASK_in_eV": 0.07}, "notes_on_the_results": {"notes": ["Band gap in TASK, by VASP, on the structure that r²SCAN gave: 10.28 eV, indirect, from the zone-boundary point k = (0, 0, 1) to a point near k = (0.37, 0.24, 0). The least direct gap is 10.35 eV, at a point near k = (0.44, 0, 0). Here k is in the reciprocal axes of the conventional cell.", "Band gap in r²SCAN itself, by our DFT code in the ground state: 8.92 eV, indirect, from the zone-boundary point k = (0, 0, 1) to Γ."]}, "run_times": {"this_calculation": ["VASP, TASK ground state and band-edge search (12 atoms, 75 k-points): 1.9 min on 16 vCPUs (AMD EPYC)."]}}